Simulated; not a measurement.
{"formula": "Mn5Sb(PO4)6", "space_group": "P1", "property": "magnetic ground state among collinear orders", "method": {"name": "r²SCAN+U (U = 1.7 eV on Mn)", "program": "dft", "known_error": "On oxides and halides with a U in our tests, it told rightly whether a magnet has a net moment or is an antiferromagnet in 158 of 184, missed measured ordered moments by 0.3 μB on average, and gave an order to 10 of 11 that really have none. Its competing phases and elements may have used any of our builds. Put on one zero, their energies agreed within 0.13 meV per atom in nine of ten, but about one magnetic run in fifty ended in another state."}, "notes": ["The moments are spins alone, and a site's is that within a sphere whose radius is about 0.4 of its atom's shortest bond.", "A label such as Mn2 counts that element's sites, in the structure's order.", "The values with spin–orbit coupling rest on a further run, with no atom moved and the spins started along c. All the others leave it out.", "In our tests on oxides of divalent Mn or Ni, the gap in r²SCAN with a U was mostly too narrow, by up to 1.8 eV.", "With a U, an order of the d orbitals can distort a crystal far more than it really does."], "caution": "Some of these results are doubtful; see the notes after them.", "structure": {"cell": {"a": 8.451, "b": 8.54, "c": 8.564, "alpha": 60.62, "beta": 88.5, "gamma": 60.38}, "sites": [["Mn", "1a", 0, 0, 0], ["Mn", "1a", 0.0505, 0.3195, 0.3314], ["Mn", "1a", 0.1347, 0.5838, 0.7086], ["Mn", "1a", 0.5657, 0.2953, 0.8498], ["Mn", "1a", 0.6308, 0.5768, 0.2082], ["Sb", "1a", 0.499, 0.003, 0.4962], ["P", "1a", 0.3155, 0.4987, 0.3992], ["P", "1a", 0.3162, 0.788, 0.8123], ["P", "1a", 0.3262, 0.0703, 0.1062], ["P", "1a", 0.8162, 0.7965, 0.8942], ["P", "1a", 0.8228, 0.0884, 0.3041], ["P", "1a", 0.8249, 0.496, 0.6069], ["O", "1a", 0.1341, 0.9192, 0.8461], ["O", "1a", 0.1394, 0.0999, 0.0526], ["O", "1a", 0.1398, 0.695, 0.2453], ["O", "1a", 0.3067, 0.9651, 0.6156], ["O", "1a", 0.3082, 0.1055, 0.2757], ["O", "1a", 0.3085, 0.304, 0.4228], ["O", "1a", 0.3209, 0.6205, 0.7836], ["O", "1a", 0.3247, 0.4662, 0.5932], ["O", "1a", 0.3544, 0.2397, 0.9555], ["O", "1a", 0.4965, 0.669, 0.9569], ["O", "1a", 0.4994, 0.8477, 0.1767], ["O", "1a", 0.5036, 0.4666, 0.3665], ["O", "1a", 0.6286, 0.1188, 0.334], ["O", "1a", 0.6377, 0.9217, 0.7302], ["O", "1a", 0.6406, 0.7243, 0.534], ["O", "1a", 0.7849, 0.3381, 0.757], ["O", "1a", 0.8002, 0.9741, 0.9116], ["O", "1a", 0.8099, 0.1125, 0.1131], ["O", "1a", 0.8157, 0.6267, 0.0797], ["O", "1a", 0.8242, 0.2788, 0.2822], ["O", "1a", 0.8524, 0.4676, 0.4438], ["O", "1a", 0.9894, 0.8831, 0.461], ["O", "1a", 0.9967, 0.4779, 0.6831], ["O", "1a", 0.9986, 0.6741, 0.8584]], "relaxed_in": "r²SCAN+U (U = 1.7 eV on Mn)", "starting_structure": "a calculated one from the Materials Project"}, "values": {"magnetic_order": "ferrimagnetic", "kind_of_order_is_decided_in_this_method": true, "net_moment_μB_per_formula_unit": 6.0, "magnetisation_T": 0.16, "site_moments_μB": {"Mn2": 4.21, "Mn5": -3.31, "Mn1": 3.33, "Mn4": 4.25, "Mn3": -3.29, "O22": -0.03, "O10": -0.04, "O16": 0.05, "O3": 0.04}, "with_spin_orbit": {"sizes_of_spin_moments_μB": {"Mn": {"from": 3.29, "to": 4.25}}, "net_spin_moment_μB_per_formula_unit": 6.0}, "without_it_on_the_same_k_points": {"sizes_of_spin_moments_μB": {"Mn": {"from": 3.29, "to": 4.25}}, "net_spin_moment_μB_per_formula_unit": 6.0}, "list_of_orders": [{"order": "the ground state's order (spins opposed in all of the Mn2–Mn5 pairs at 2.96 Å, all of the Mn3–Mn4 pairs at 3.04 Å and none of the Mn1–Mn4 pairs at 3.07 Å)", "energy_meV_per_magnetic_atom": -2.4}, {"order": "spins opposed in all of the Mn2–Mn5 pairs at 2.96 Å, none of the Mn3–Mn4 pairs at 3.04 Å and all of the Mn1–Mn4 pairs at 3.07 Å", "energy_meV_per_magnetic_atom": -1.9}, {"order": "spins opposed in none of the Mn2–Mn5 pairs at 2.96 Å, all of the Mn3–Mn4 pairs at 3.04 Å and none of the Mn1–Mn4 pairs at 3.07 Å", "energy_meV_per_magnetic_atom": -1.0}, {"order": "parallel spins", "energy_meV_per_magnetic_atom": 0}]}, "ground_state": {"method": "r²SCAN+U", "program": "dft", "energy_above_hull_meV_per_atom": 39}, "notes_on_the_results": {"notes": ["By their coarse meshes of k-points, the list's energies can be several meV off.", "The crystal's relaxation began in space group R3 with 36 atoms in the primitive cell, and didn't keep that symmetry.", "Spins are opposed in all of the Mn2–Mn5 pairs at 2.96 Å and in all of the Mn3–Mn4 pairs at 3.04 Å.", "This is the lowest state found from 43 collinear starts. The list's distances and energies, per Mn, are from rougher runs with fewer k-points, on the structure relaxed from parallel spins. With the full k-points, and relaxed only where that promised a gain, this state lies 2.4 meV per Mn below parallel spins. Relaxing this order promised next to no gain, so its structure is the one to which the parallel start relaxed. The list leaves out further states, from −1.0 up.", "The electrons with a U may settle in several states, and this is the lowest that a search found in this cell. The orbitals with a U have less symmetry than the starting structure, and the atoms were free to follow. A run that starts from free atoms' orbitals, with high parallel spins, ends instead in a metal. That lies 4 meV per atom above the lowest state that a search of the orbitals finds, with both on a starting guess that a learned potential had relaxed and DFT hadn't."]}}